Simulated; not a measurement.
{"formula": "Bi2S3", "space_group": "Pnma", "property": "a first look at the phonon spectrum and its stability", "method": {"name": "harmonic phonons in a learned potential, starting from the crystal as relaxed in r²SCAN+rVV10", "program": "the learned potential PET-OMAD", "settings": {"potential": "PET-OMAD"}, "run_in": "PET-OMAD", "by_quantity": ["standard entropy: PET-OMAD, harmonic, on a structure that the potential relaxed and DFT didn't, at 298 K", "heat capacity: PET-OMAD, harmonic, at constant volume, on a structure that the potential relaxed and DFT didn't, at 298 K", "highest phonon at Γ without LO–TO splitting: PET-OMAD, harmonic, on a structure that the potential relaxed and DFT didn't"], "in_general": "The potential, and not DFT, relaxes the crystal. Force constants come from moving each atom in a supercell. A potential has no electric fields or spins, so the LO–TO splitting is missing. In PET-MAD, 14 of 217 non-magnetic crystals known at room temperature have imaginary modes, and nine in ten of the stable ones' entropies lie within 8% of measured ones (CRC Handbook; Robie and Hemingway, 1995). The potential gives the forces, and no DFT is run. Our own scripts relax the crystal, and find the force constants and frequencies at the calculated wavevectors. phonopy interpolates, and the scripts sum over its modes.", "caveats": ["The potential has no electric fields, so a polar insulator's LO–TO splitting is missing, and the top of its spectrum may be too low. PET-OMAD learned no dispersion forces, so the low modes that move whole layers, chains or molecules are unsure."]}, "notes": ["Harmonic phonons in the learned potential PET-OMAD, which learned PBEsol, from moving each atom in a supercell at least 7 Å across. The potential itself relaxed the crystal, to 24.18 Å³ per atom, and every value here is for that structure, which DFT didn't relax. The potential has no electric fields, so a polar insulator's LO–TO splitting is missing, and the top of its spectrum may be too low. PET-OMAD learned no dispersion forces, so the low modes that move whole layers, chains or molecules are unsure.", "Dispersion: every mode's frequency in cm⁻¹ along three lines from Γ, in the reciprocal axes of the conventional cell, up to the wave that doubles the primitive cell. A point with * is interpolated. On a superlattice under 10 Å across, a low mode with * can be off by half or more, as one was in HfVGe."], "caution": "Some of these results are doubtful; see the notes after them.", "structure": {"cell": {"a": 11.361, "b": 3.987, "c": 11.076}, "sites": [["Bi", "4c", 0.0132, 0.25, 0.1742], ["Bi", "4c", 0.3393, 0.25, 0.9672], ["S", "4c", 0.0491, 0.25, 0.6286], ["S", "4c", 0.2141, 0.25, 0.3067], ["S", "4c", 0.3784, 0.25, 0.5573]], "relaxed_in": "r²SCAN+rVV10", "starting_structure": "a measured one from the Crystallography Open Database"}, "values": {"has_no_imaginary_phonon_by_a_learned_potential": true, "lowest_optical_phonon_at_Γ_(negative_if_imaginary)_by_a_learned_potential_in_cm⁻¹": 24, "highest_phonon_at_Γ_without_the_LO_shift_by_a_learned_potential_in_cm⁻¹": 286, "lowest_phonon_among_the_waves_that_double_the_cell_(negative_if_imaginary)_by_a_learned_potential_in_cm⁻¹": 17, "most_imaginary_phonon_(negative_or_0_if_there_is_none)_by_a_learned_potential_in_cm⁻¹": 0, "top_of_the_phonon_spectrum_by_a_learned_potential_in_cm⁻¹": 290, "mean_phonon_frequency_by_a_learned_potential_in_cm⁻¹": 150, "ratio_of_the_lowest_phonon_gap's_upper_edge_to_its_lower_(1_if_there_is_no_gap)_by_a_learned_potential": 1, "zero-point_energy_by_a_learned_potential_in_meV_per_atom": 27.9, "vibrational_entropy_at_298_K_by_a_learned_potential_in_J/(K·mol_of_atoms)": 38.9, "harmonic_heat_capacity_at_298_K_by_a_learned_potential_in_J/(K·mol_of_atoms)": 23.6}, "notes_on_the_results": {"notes": ["Stability: no mode is imaginary at the wavevectors that were calculated. Between them the interpolation dips to 8i cm⁻¹ in a few modes, which is probably its own error.", "At Γ the optical modes are at 24, 28, 33, 36, 39, 39, 44, 47, 49, 50, 51, 52, 61, 61, 69, 78, 83, 83, 84, 95, 104, 113, 121, 129, 139, 166, 170, 175, 177, 178, 182, 189, 190, 192, 194, 198, 201, 207, 209, 209, 210, 210, 220, 220, 228, 229, 232, 236, 245, 250, 252, 255, 256, 266, 269, 274 and 286 cm⁻¹. The whole spectrum's top is 290 cm⁻¹.", "On the zone's boundary, where a wave doubles the cell, the lowest mode at each point is 17 cm⁻¹ at q = (1/2, 0, 0), 26 cm⁻¹ at q = (0, 0, 1/2), 27 cm⁻¹ at q = (1/2, 0, 1/2), 41 cm⁻¹ at q = (0, 1/2, 0), 42 cm⁻¹ at q = (0, 1/2, 1/2), 44 cm⁻¹ at q = (1/2, 1/2, 0) and 46 cm⁻¹ at q = (1/2, 1/2, 1/2). The softest has 84% of its kinetic energy on Bi and 16% on S, and moves the atoms mostly along b. Bi moves furthest. Here q is in the reciprocal axes of the conventional cell.", "The spectrum has no gap wider than 6 cm⁻¹.", "The mean frequency is 150 cm⁻¹. By element it is 71 for Bi and 202 for S. At 298 K the root-mean-square displacement along one axis, averaged over all directions, is 0.202 Å for Bi and 0.175 Å for S. No displacement here counts as a value, and each may be far off, since they rest on the longest waves, which the interpolation makes too soft.", "The zero-point energy is 27.9 meV per atom, and the vibrational free energy, with it, is −39 meV per atom at 298 K, −190 at 600 K and −450 at 1000 K. At 298 K the entropy is 38.9 and the heat capacity at constant volume 23.6 J/(K·mol of atoms), which is 95% of 3R. These leave out anharmonicity, thermal expansion and any part of the electrons or spins.", "Along (ζ, 0, 0), ζ = 0: 0 (×3), 24, 28, 33, 36, 39, 39, 44, 47, 49, 50, 51, 52, 61, 61, 69, 78, 83, 83, 84, 95, 104, 113, 121, 129, 139, 166, 170, 175, 177, 178, 182, 189, 190, 192, 194, 198, 201, 207, 209, 209, 210, 210, 220, 220, 228, 229, 232, 236, 245, 250, 252, 255, 256, 266, 269, 274, 286; ζ = 1/4*: 9, 12, 14, 22, 27, 34, 36, 38, 38, 43, 47, 48, 51, 51, 51, 58, 63, 74, 77, 80, 81, 86, 96, 103, 115, 124, 126, 137, 167, 175, 177, 177, 182, 188, 189, 190, 193, 196, 198, 201, 204, 209, 209, 210, 220, 220, 220, 229, 229, 234, 235, 248, 251, 251, 255, 258, 269, 271, 275, 287; ζ = 1/2: 17 (×2), 22 (×2), 34 (×2), 37 (×2), 38 (×2), 48 (×2), 51 (×2), 52 (×2), 71 (×2), 77 (×2), 84 (×2), 100 (×2), 121 (×2), 130 (×2), 171 (×2), 179 (×2), 186 (×2), 189 (×2), 195 (×2), 199 (×2), 209 (×2), 210 (×2), 220 (×2), 230 (×2), 234 (×2), 245 (×2), 252 (×2), 257 (×2), 272 (×2), 282 (×2).", "Along (0, ζ, 0), ζ = 0: as above; ζ = 1/4*: 22, 23, 28, 34, 38, 43, 49, 54 (×2), 57, 59, 61, 66, 67, 67 (×2), 74, 75, 81, 85, 87, 92, 94, 95, 142, 149, 163, 165, 168, 174, 175, 178, 180, 184, 185, 186, 198, 199, 203, 204, 206, 211, 212, 213, 216, 217, 219 (×2), 223, 226, 228, 230, 240, 242, 250, 252, 256, 261, 261, 273; ζ = 1/2: 41 (×2), 46 (×2), 48 (×2), 52 (×2), 54 (×2), 55 (×2), 56 (×2), 58 (×2), 78 (×2), 88 (×2), 98 (×2), 102 (×2), 137 (×2), 140 (×2), 156 (×2), 175 (×2), 186 (×2), 187 (×2), 199 (×2), 206 (×2), 212 (×2), 214 (×2), 214 (×2), 222 (×2), 230 (×2), 230 (×2), 243 (×2), 257 (×2), 261 (×2), 266 (×2).", "Along (0, 0, ζ), ζ = 0: as above; ζ = 1/4*: 5, 16, 20, 22, 26, 35, 36, 38, 41, 42, 44, 46, 53, 53, 53, 60, 61, 65, 69, 82, 86, 86, 97, 108, 116, 127, 145, 156, 166, 167, 174, 179, 187, 188, 190, 190, 192, 195, 202, 202, 204, 209, 210, 211, 218, 220 (×2), 226, 229, 233, 240, 247, 250, 251, 253, 256, 269, 275, 287, 287; ζ = 1/2: 26 (×2), 26 (×2), 37 (×2), 38 (×2), 40 (×2), 43 (×2), 49 (×2), 54 (×2), 62 (×2), 76 (×2), 85 (×2), 106 (×2), 122 (×2), 155 (×2), 169 (×2), 173 (×2), 187 (×2), 189 (×2), 199 (×2), 205 (×2), 211 (×2), 216 (×2), 219 (×2), 225 (×2), 232 (×2), 249 (×2), 251 (×2), 269 (×2), 274 (×2), 281 (×2)."], "on_the_method": {"caveats": ["Stability: no mode is imaginary at the wavevectors that were calculated. Between them the interpolation dips to 8i cm⁻¹ in a few modes, which is probably its own error."]}}, "run_times": {"this_calculation": ["The learned potential PET-OMAD, relaxation, and finite-displacement phonons in a supercell (160 atoms, 120 displacements): 47 s on 4 vCPUs (AMD EPYC).", "phonopy, phonon spectrum and thermal properties from given force constants (20 atoms): 2 s on 4 vCPUs (AMD EPYC).", "phonopy, phonon dispersion from given force constants (20 atoms): 1 s on 4 vCPUs (AMD EPYC).", "Together these used 3.3 vCPU-minutes."]}}